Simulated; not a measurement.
{"formula": "Yb2Pt", "space_group": "Pnma", "property": "Bader charges", "method": {"name": "r²SCAN, with Bader's analysis of the density", "program": "our DFT code", "known_error": "In our tests on over 100 crystals, our DFT code's and VASP's mean charges of an element differed by 0.01 e in the median, and by about 0.3 e at most, in perchlorates, where our DFT code's match a calculation with all the electrons."}, "notes": ["Sites are numbered by element in the order of the structure's list, and are given only where an element's atoms differ by 0.05 e or more.", "A Bader charge is not an oxidation state: in a salt it's usually smaller, and in an alloy it also counts how the atoms share the space.", "Our own script averages the atoms' charges, and gives any maximum of the density on a bond between two like atoms of a non-metal or metalloid to those atoms.", "Electrons between the atoms, as in an electride, count as an atom's unless the density has a maximum there.", "The values leave out spin–orbit coupling.", "The remaining notes are on the crystal's structure and ground state.", "r²SCAN binds trivalent Yb too weakly, by about 0.6 eV for each Yb atom beyond its usual error, and divalent YbCl₂ by 0.4, in our tests against measurement. It also puts Yb's filled 4f levels too high, which narrows the gap of a compound of divalent Yb or closes it."], "caution": "The crystal's structure or ground state is in some doubt; see the notes after the results.", "values": {"mean_charges_e": {"Yb": 1.18, "Pt": -2.37}, "charges_of_unlike_sites_e": {"Yb1": 1.23, "Yb2": 1.14}, "mean_basin_volumes_Å3": {"Yb": 18.5, "Pt": 36.1}}, "structure": {"cell": {"a": 7.504, "b": 4.369, "c": 8.92}, "sites": [["Yb", "4c", 0.0236, 0.25, 0.1674], ["Yb", "4c", 0.1447, 0.25, 0.5694], ["Pt", "4c", 0.2555, 0.25, 0.8801]], "relaxed_in": "r²SCAN", "starting_structure": "a calculated one from the Materials Project"}, "ground_state": {"method": "r²SCAN", "program": "our DFT code", "energy_above_hull_meV_per_atom": 0, "magnetic_order": "none"}, "notes_on_the_results": {"notes": ["The remaining notes are on the crystal's structure and ground state.", "Spin–orbit coupling takes the ground state's density of states at the Fermi level from 0.68 to 3.90 per eV per atom. So large a change may come from a sharp peak, and is then unreliable."]}, "run_times": {"this_property": ["Our DFT code, r²SCAN single point with Bader charges (12 atoms, 320 k-points): 45 s on 16 vCPUs (AMD EPYC)."]}}